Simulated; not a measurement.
{"formula": "SrNi3Sn2", "space_group": "C2/m", "property": "Bader charges", "method": {"name": "r²SCAN, with Bader's analysis of the density", "program": "our DFT code", "known_error": "In our tests on over 100 crystals, our DFT code's and VASP's mean charges of an element differed by 0.01 e in the median, and by about 0.3 e at most, in perchlorates, where our DFT code's match a calculation with all the electrons."}, "notes": ["Sites are numbered by element in the order of the structure's list, and are given only where an element's atoms differ by 0.05 e or more.", "A Bader charge is not an oxidation state: in a salt it's usually smaller, and in an alloy it also counts how the atoms share the space.", "Our own script averages the atoms' charges, and gives any maximum of the density on a bond between two like atoms of a non-metal or metalloid to those atoms.", "Electrons between the atoms, as in an electride, count as an atom's unless the density has a maximum there.", "The values leave out spin–orbit coupling."], "caution": "The crystal's structure or ground state is in some doubt; see the notes after the results.", "values": {"mean_charges_e": {"Sr": 1.38, "Ni": -0.38, "Sn": -0.12}, "charges_of_unlike_sites_e": {"Ni1": -0.38, "Ni2": -0.45, "Ni3": -0.31, "Sn1": -0.06, "Sn2": -0.18}, "mean_basin_volumes_Å3": {"Sr": 20.7, "Ni": 15.6, "Sn": 25.8}}, "structure": {"cell": {"a": 16.281, "b": 4.323, "c": 7.566, "beta": 116.55}, "sites": [["Sr", "4i", 0.1535, 0, 0.0937], ["Ni", "4i", 0.0076, 0, 0.6594], ["Ni", "4i", 0.3011, 0, 0.5395], ["Ni", "4i", 0.4146, 0, 0.3811], ["Sn", "4i", 0.1649, 0, 0.615], ["Sn", "4i", 0.474, 0, 0.7784]], "relaxed_in": "r²SCAN", "starting_structure": "a calculated one from the Alexandria database"}, "ground_state": {"method": "r²SCAN", "program": "our DFT code", "energy_above_hull_meV_per_atom": 71, "magnetic_order": "none"}, "notes_on_the_results": {"notes": ["The remaining notes are on the crystal's structure and ground state.", "Another structure of this formula, one built by analogy with a form of SrNi₃Ge₂, in space group P6_3/mmc, lies 24 meV per atom below the crystal."]}, "run_times": {"this_property": ["Our DFT code, r²SCAN single point with Bader charges (12 atoms, 384 k-points): 28 s on 16 vCPUs (Intel Xeon)."]}}